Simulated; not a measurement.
{"formula": "Ca2ScPd2", "space_group": "P4/mbm", "property": "orbital make-up of the electronic states", "method": {"name": "r²SCAN, with Löwdin's projections of the states", "program": "our DFT code", "known_error": "In our tests on 61 crystals, our DFT code and VASP agreed within 0.05 eV on a centre and 1 point on a share nine times in ten, but another choice of orbitals often changes a share by 10 to 60% of itself, and typically moves a centre by 0.1 eV, or by 0.3 for an early metal's d and 0.7 for a metal's p."}, "notes": ["Our DFT code projects the states on free atoms' orbitals, made orthogonal by Löwdin's method, and our own script averages over energy, so counts and shares are approximate.", "A shell's centre is the mean energy of the middle 80% of its filled states, over all its element's atoms, and its marks are the means around their 10% and 90% points. Its count includes its share of the bonds, so a formally empty shell has one too.", "Energies are from the Fermi level, and states are counted down to −12 eV, or −17 for Sc 3d. A shell may have gaps between its marks, so its centre is a mean and needn't be a level. Weight in a distant band can pull a mark far out, and the centre too.", "Densities of states are of both spins, and are converged to about 5%, except beside narrow peaks and in dips. Those at the Fermi level are averaged over about 0.1 eV, so beside a steep edge they take in its tail.", "The rest of the states lies in shells that aren't named, such as most elements' outer s, or in no orbital, as between the atoms. Most metals' empty p shells aren't projected on, so their neighbours' counts and shares take in part of that weight.", "The empty d shell of Ca is projected on for the shares, and not for the counts.", "The d shells of Ca and Sc are wide enough to take in part of the neighbours' states, so their weight in the filled states and at the Fermi level can be too high."], "structure": {"cell": {"a": 7.224, "c": 4.45}, "sites": [["Ca", "4g", 0.1681, 0.6681, 0], ["Sc", "2b", 0, 0, 0.5], ["Pd", "4h", 0.3652, 0.8652, 0.5]], "relaxed_in": "r²SCAN", "starting_structure": "a calculated one from the Alexandria database"}, "values": {"filled_shells": {"Sc 3d": {"electrons_per_atom": 1.7, "centre_eV": -1.52, "lower_mark_eV": -3.5, "upper_mark_eV": -0.1}, "Pd 4d": {"electrons_per_atom": 9.5, "centre_eV": -3.16, "lower_mark_eV": -3.8, "upper_mark_eV": -2.4}}, "states_at_the_fermi_level_per_eV_per_atom": 0.64, "mean_states_per_eV_per_atom_in_ranges_from_the_fermi_level": {"−1.5 to 0 eV": 0.5, "−0.3 to 0 eV": 0.6, "0 to 0.3 eV": 0.45, "0 to 1.5 eV": 0.91}, "shares_at_the_fermi_level_percent": {"Sc 3d": 34, "Ca 3d": 24, "Pd 4d": 7, "the rest": 34}, "states_at_the_fermi_level_per_eV_per_atom_of_its_element": {"Ca 3d": 0.39, "Sc 3d": 1.09, "Pd 4d": 0.12}}, "ground_state": {"method": "r²SCAN", "program": "our DFT code", "energy_above_hull_meV_per_atom": 102, "magnetic_order": "none"}, "notes_on_the_results": {"notes": ["Within 1.5 eV of the Fermi level the density of states, per eV and atom and averaged over about 0.1 eV, is highest (1.29) at +1.35 eV. Within 1.5 eV of the Fermi level it is lowest (0.29) at −0.35 eV."]}, "run_times": {"this_property": ["Our DFT code, r²SCAN single point with density of states, 2 runs (10 atoms, 200 k-points, 1,215-point k-mesh for the density of states): 16 to 18 s each on 16 vCPUs (AMD EPYC).", "Of these, the runs added for the analysis of the shells (methods run: r²SCAN) used 4.3 vCPU-minutes.", "Of these, the runs added for the analysis of the Fermi level (methods run: r²SCAN) used 4.8 vCPU-minutes.", "A calculation may also rest on runs that weren't added for it."]}}